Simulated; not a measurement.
{"material": "amorphous SiO₂/largely crystalline HfO₂ with an oxide layer of 50% Ag and 50% Sr, at 10.9×10¹⁴ cations/cm²", "family": "thinner and thicker dipole layers between amorphous silica and largely crystalline hafnia", "design": {"dopant": "Ag", "codopant": "Sr", "share": 50, "cations": 12}, "added_cations_1e14_per_cm2": {"Ag": 5.44, "Sr": 5.44}, "method": "Learned potentials made this structure. NEP89 quenched the two films, and PET-MAD relaxed them, and then, with every mass set to 25 u, melted the middle of the stack at 5000 K, held it at 3200 K for 4.5 ps, cooled it to 1400 K in 9 ps and then to 100 K, and relaxed it. r²SCAN at 500 eV (PAW, Γ point, dipole correction) then relaxed it for up to 12 steps, towards 0.12 eV/Å. Atoms tagged 0 stayed where the potentials put them, and those tagged 2 moved as one body. The undoped stacks' and crystalline oxides' values were calculated beforehand in the DFT code, with the same PAW files. A threshold shift is the vacuum step of a blank, which is the same stack with a layer of HfO₂, less this stack's. The blank's layer has as many cations as this one. What HSE06 adds to the blank is taken from a blank with eight. No cell was tested for whether bonds still join the silica to the hafnia.", "check_against_measurements": "At this dose the method failed its check. With La, Al and Y, mean shifts from the blank were 0.37 V off, where predicting no shift gives 0.29, though the three came out in the measured order. From the stack with no layer, which wasn't the check's zero, they were 0.20 V off. The measured values were interpolated or scaled from other doses, and the other elements and quantities are unchecked at this one. No measured shift was compared for Ag. Measured with Sr alone, in other stacks: the most negative of five caps of unknown dose (Kirsch et al., Applied Physics Letters, 2008), whose shifts were 0.25 to 0.6 V in size (Sivasubramani et al., VLSI Symposium 2007).", "limits": "There is no silicon channel, gate metal or fixed charge, and the layer was put at the interface by hand. The potentials have no explicit long-range electrostatics. PET-MAD's energies favour large dipoles more than r²SCAN's do, so it probably exaggerates differences between layers. The slab's free faces can set its gap. The melt's height is fixed by an assumed volume for each oxide, which the added thickness mostly repeats.", "note": "This is one small glass. Its step scatters from glass to glass by 0.6 to 1.2 V, depending on the layer, so only the mean of many is a prediction. A state's shares are as the DFT code divides it among the atoms, and another division would give other shares.", "zero_of_the_shifts": "The blank only adds HfO₂ to HfO₂, which should shift nothing, yet its vacuum step lies 0.41 ± 0.05 V from that of the stack with no layer, for an unknown cause. So the zero of these shifts is unsure by about that much, and those from the blank were mostly more negative than the measured ones.", "threshold_shift_of_all_cells_V": {"mean": -1.502, "standard_error": 0.084, "cells": 121, "mean_from_the_stack_with_no_layer": -1.075}, "r2SCAN": {"vacuum_step_hafnia_less_silica_eV": 1.016, "slab_gap_eV": 2.164, "highest_filled_state_shares": {"O": 0.48, "Si": 0.0, "Hf": 0.03, "Ag": 0.48, "Sr": 0.01}, "lowest_empty_state_shares": {"O": 0.45, "Si": 0.05, "Hf": 0.02, "Ag": 0.4, "Sr": 0.08}, "threshold_shift_V": -2.809, "largest_force_left_eV_per_angstrom": 0.08, "dopants": {"Ag": {"effective_coordination_number": 2.11, "oxygen_bond_angstrom": 2.101, "share_of_its_oxygens_on_Si": 0.36, "share_of_its_oxygens_on_Hf": 0.64}, "Sr": {"effective_coordination_number": 4.99, "oxygen_bond_angstrom": 2.488, "share_of_its_oxygens_on_Si": 0.39, "share_of_its_oxygens_on_Hf": 0.61}}, "Si_O_Si_bridges": 44, "oxygens_on_one_Si": 8, "O_O_bonds": 0}, "structure_from_the_learned_potentials": {"cell_angstrom": [10.5, 10.5, 30.0], "elements": "O O O O O O Si Si Si O O O Si O Si Si Si Si O O O O O Si O O O Si O O Si O O O Si O O O Si O O Si O O O O O Si Si O Si O O O O O Si O O Si O Si O Si Si Si O O Si O O O O Hf Hf O Hf Hf O O Hf O O O Hf O O O O O O O Hf O Hf O O O O O Hf Hf O O O Hf Hf Hf O Hf O Hf O O O Hf O Hf O O O O O Hf O O O O O Hf O O Hf O Hf O O O Hf O O Hf Hf O Ag Ag Sr O Sr Sr Ag O O O O O Sr O Sr O Ag O Sr Ag Ag", "tags": "110011000000110100011000011101011011011011000001000010111000010101010111122221121222212121222121212221222112111121121212212111122212111111112212111111111111111111111", "positions_angstrom": [[1.232, 5.407, 12.891], [2.9, 5.376, 10.692], [2.245, 6.961, 6.009], [9.739, 0.756, 5.222], [0.9, 9.174, 12.491], [7.455, 9.879, 9.776], [4.377, 3.445, 6.79], [8.325, 4.834, 6.571], [2.793, 5.748, 6.938], [3.972, 4.904, 6.158], [1.731, 2.239, 8.861], [9.006, 8.667, 5.55], [5.225, 10.493, 12.13], [4.328, 9.299, 12.735], [6.05, 4.673, 8.799], [8.023, 0.786, 12.181], [5.438, 9.182, 6.627], [8.047, 7.608, 6.347], [8.058, 1.578, 6.993], [3.6, 2.405, 10.7], [3.911, 7.684, 10.713], [2.16, 9.079, 7.76], [0.265, 2.458, 6.799], [9.608, 6.411, 8.582], [4.755, 3.789, 8.351], [7.142, 4.161, 9.908], [3.538, 6.787, 13.223], [0.419, 10.193, 11.358], [3.973, 8.956, 5.952], [8.242, 1.542, 13.591], [6.451, 1.424, 6.871], [7.468, 1.891, 11.122], [3.362, 3.764, 12.892], [10.213, 9.863, 7.43], [8.205, 3.126, 14.078], [1.296, 3.462, 11.189], [1.187, 9.284, 5.352], [5.441, 5.983, 9.559], [4.366, 2.75, 12.075], [9.506, 5.06, 7.684], [9.376, 6.339, 10.151], [2.205, 4.542, 11.993], [5.422, 9.258, 8.27], [1.712, 4.614, 7.409], [3.032, 2.526, 6.677], [6.487, 8.022, 6.22], [5.645, 2.652, 6.159], [3.855, 6.357, 9.779], [9.346, 2.083, 6.133], [3.34, 6.514, 8.25], [2.411, 8.58, 6.224], [6.914, 4.845, 7.418], [6.81, 10.211, 12.484], [8.411, 7.38, 7.956], [0.477, 9.334, 9.942], [1.446, 0.905, 11.137], [2.005, 2.226, 10.428], [0.404, 7.352, 8.353], [8.251, 6.157, 5.634], [1.647, 2.975, 7.432], [6.047, 0.08, 6.067], [4.444, 7.719, 12.309], [5.942, 1.275, 8.404], [7.2, 3.466, 11.379], [10.173, 9.781, 5.809], [6.061, 10.401, 9.279], [8.738, 3.546, 5.649], [5.02, 0.058, 10.541], [0.667, 8.96, 8.374], [5.67, 3.686, 11.931], [9.401, 0.14, 11.672], [4.736, 1.38, 12.835], [1.998, 7.084, 20.469], [2.022, 4.499, 23.245], [9.019, 4.493, 23.251], [0.27, 0.358, 22.954], [0.275, 7.083, 24.346], [7.433, 8.278, 20.662], [2.749, 7.64, 17.075], [7.273, 5.608, 22.966], [5.602, 0.285, 19.37], [7.273, 0.359, 22.96], [5.524, 5.939, 24.778], [0.254, 3.079, 22.762], [3.771, 1.83, 24.346], [10.328, 6.851, 18.912], [2.02, 0.69, 24.763], [4.006, 4.037, 18.957], [5.518, 3.127, 24.731], [2.024, 9.543, 21.083], [2.03, 8.383, 24.71], [3.789, 8.332, 22.758], [0.266, 1.831, 24.345], [0.023, 9.504, 19.035], [3.78, 7.085, 24.346], [7.152, 6.677, 19.423], [9.025, 8.38, 24.723], [7.37, 4.118, 18.936], [2.026, 5.943, 24.769], [2.013, 3.129, 24.712], [5.525, 9.744, 23.242], [0.254, 8.143, 20.497], [9.021, 0.685, 24.771], [3.774, 0.359, 22.952], [5.53, 8.381, 24.721], [7.332, 2.875, 20.666], [4.615, 7.753, 17.562], [5.524, 4.494, 23.254], [8.787, 0.961, 17.047], [3.702, 3.012, 20.656], [2.031, 4.167, 21.146], [5.627, 5.255, 19.119], [5.516, 0.684, 24.769], [8.836, 4.286, 21.181], [4.486, 6.873, 19.485], [7.269, 1.831, 24.353], [5.344, 1.711, 20.77], [9.02, 9.744, 23.244], [9.177, 1.774, 20.726], [9.028, 5.937, 24.775], [3.779, 3.08, 22.765], [8.966, 9.588, 21.068], [3.777, 5.607, 22.961], [9.078, 0.39, 19.19], [5.289, 5.836, 17.13], [5.561, 9.292, 21.094], [10.47, 4.227, 19.174], [9.012, 3.128, 24.729], [7.267, 3.078, 22.768], [2.023, 9.748, 23.238], [0.142, 1.693, 18.606], [0.271, 5.605, 22.96], [3.549, 8.291, 20.696], [7.256, 1.499, 19.167], [0.454, 2.844, 20.469], [2.237, 1.811, 20.13], [5.773, 8.708, 16.278], [1.186, 0.722, 16.079], [0.002, 2.128, 16.616], [5.636, 4.332, 21.056], [0.269, 8.33, 22.76], [7.277, 7.084, 24.353], [8.982, 5.591, 19.616], [7.279, 8.329, 22.763], [2.673, 7.401, 15.05], [1.124, 10.071, 14.397], [5.203, 5.268, 14.528], [9.436, 3.232, 15.119], [1.889, 5.574, 18.528], [7.302, 7.652, 10.369], [7.446, 9.933, 16.512], [4.832, 1.279, 17.83], [7.276, 9.521, 19.048], [9.066, 7.022, 21.074], [4.11, 9.324, 18.93], [1.446, 3.627, 16.686], [6.814, 2.524, 17.042], [8.195, 3.953, 12.576], [0.856, 7.123, 11.327], [5.996, 7.246, 12.425], [1.279, 4.637, 14.885], [6.827, 3.549, 14.795], [2.042, 0.005, 18.342], [6.385, 8.284, 14.351], [3.284, 2.593, 17.122]]}, "structure_after_r2SCAN": {"cell_angstrom": [10.5, 10.5, 30.0], "elements": "O O O O O O Si Si Si O O O Si O Si Si Si Si O O O O O Si O O O Si O O Si O O O Si O O O Si O O Si O O O O O Si Si O Si O O O O O Si O O Si O Si O Si Si Si O O Si O O O O Hf Hf O Hf Hf O O Hf O O O Hf O O O O O O O Hf O Hf O O O O O Hf Hf O O O Hf Hf Hf O Hf O Hf O O O Hf O Hf O O O O O Hf O O O O O Hf O O Hf O Hf O O O Hf O O Hf Hf O Ag Ag Sr O Sr Sr Ag O O O O O Sr O Sr O Ag O Sr Ag Ag", "tags": "110011000000110100011000011101011011011011000001000010111000010101010111122221121222212121222121212221222112111121121212212111122212111111112212111111111111111111111", "positions_angstrom": [[1.191, 5.414, 12.801], [2.902, 5.36, 10.645], [2.245, 6.961, 6.009], [9.739, 0.756, 5.222], [0.837, 9.183, 12.484], [7.488, 9.858, 9.712], [4.377, 3.445, 6.79], [8.325, 4.834, 6.571], [2.793, 5.748, 6.938], [3.972, 4.904, 6.158], [1.731, 2.239, 8.861], [9.006, 8.667, 5.55], [5.247, 10.534, 12.132], [4.297, 9.359, 12.691], [6.05, 4.673, 8.799], [8.021, 0.868, 12.191], [5.438, 9.182, 6.627], [8.047, 7.608, 6.347], [8.058, 1.578, 6.993], [3.596, 2.377, 10.675], [3.868, 7.72, 10.65], [2.16, 9.079, 7.76], [0.265, 2.458, 6.799], [9.608, 6.411, 8.582], [4.755, 3.789, 8.351], [7.203, 4.176, 9.829], [3.4, 6.87, 13.107], [0.388, 10.213, 11.354], [3.973, 8.956, 5.952], [8.217, 1.698, 13.554], [6.451, 1.424, 6.871], [7.47, 1.919, 11.074], [3.369, 3.796, 12.836], [10.213, 9.863, 7.43], [8.097, 3.304, 13.99], [1.293, 3.438, 11.177], [1.187, 9.284, 5.352], [5.45, 5.986, 9.556], [4.376, 2.781, 12.028], [9.506, 5.06, 7.684], [9.399, 6.338, 10.148], [2.192, 4.545, 11.948], [5.422, 9.258, 8.27], [1.712, 4.614, 7.409], [3.032, 2.526, 6.677], [6.487, 8.022, 6.22], [5.645, 2.652, 6.159], [3.862, 6.361, 9.773], [9.346, 2.083, 6.133], [3.34, 6.514, 8.25], [2.411, 8.58, 6.224], [6.914, 4.845, 7.418], [6.83, 10.267, 12.48], [8.411, 7.38, 7.956], [0.448, 9.351, 9.928], [1.463, 0.876, 11.116], [2.007, 2.206, 10.428], [0.404, 7.352, 8.353], [8.251, 6.157, 5.634], [1.647, 2.975, 7.432], [6.047, 0.08, 6.067], [4.385, 7.782, 12.256], [5.942, 1.275, 8.404], [7.198, 3.497, 11.3], [10.173, 9.781, 5.809], [6.083, 10.394, 9.272], [8.738, 3.546, 5.649], [5.067, 0.065, 10.536], [0.667, 8.96, 8.374], [5.642, 3.717, 11.743], [9.395, 0.216, 11.67], [4.778, 1.437, 12.812], [1.82, 7.375, 20.282], [1.835, 4.81, 23.041], [8.832, 4.804, 23.047], [0.084, 0.669, 22.75], [0.089, 7.394, 24.142], [7.248, 8.559, 20.467], [2.568, 7.902, 16.896], [7.086, 5.919, 22.762], [5.442, 0.558, 19.191], [7.086, 0.67, 22.756], [5.338, 6.25, 24.574], [0.068, 3.39, 22.558], [3.585, 2.141, 24.142], [10.159, 7.114, 18.713], [1.834, 1.001, 24.559], [3.834, 4.301, 18.758], [5.332, 3.438, 24.527], [1.85, 9.839, 20.848], [1.844, 8.694, 24.506], [3.602, 8.643, 22.554], [0.08, 2.142, 24.141], [-0.174, 9.758, 18.826], [3.593, 7.396, 24.142], [6.954, 6.966, 19.228], [8.839, 8.691, 24.519], [7.182, 4.397, 18.737], [1.839, 6.254, 24.565], [1.827, 3.44, 24.508], [5.339, 10.056, 23.038], [0.075, 8.412, 20.302], [8.835, 0.996, 24.567], [3.588, 0.67, 22.748], [5.343, 8.692, 24.517], [7.164, 3.166, 20.487], [4.431, 8.033, 17.406], [5.338, 4.805, 23.05], [8.632, 1.207, 16.867], [3.509, 3.305, 20.471], [1.834, 4.481, 20.918], [5.439, 5.523, 18.951], [5.33, 0.995, 24.565], [8.666, 4.585, 20.97], [4.296, 7.147, 19.305], [7.083, 2.142, 24.149], [5.151, 2.008, 20.55], [8.834, 10.055, 23.04], [8.991, 2.07, 20.572], [8.842, 6.248, 24.571], [3.593, 3.391, 22.561], [8.777, 9.882, 20.86], [3.59, 5.918, 22.757], [8.9, 0.649, 19.066], [5.094, 6.102, 16.95], [5.381, 9.592, 20.882], [10.239, 4.47, 18.933], [8.826, 3.439, 24.525], [7.081, 3.389, 22.564], [1.837, 10.06, 23.034], [-0.03, 1.937, 18.474], [0.085, 5.916, 22.756], [3.367, 8.58, 20.512], [7.096, 1.77, 19.007], [0.255, 3.155, 20.297], [2.048, 2.11, 19.96], [5.658, 8.916, 16.129], [1.006, 0.96, 15.935], [-0.155, 2.364, 16.522], [5.449, 4.634, 20.859], [0.083, 8.641, 22.556], [7.091, 7.396, 24.149], [8.786, 5.886, 19.404], [7.092, 8.64, 22.559], [2.496, 7.557, 14.898], [1.004, 10.189, 14.353], [4.889, 5.309, 14.656], [9.278, 3.517, 15.055], [1.711, 5.816, 18.403], [7.356, 7.658, 10.446], [7.332, 10.148, 16.298], [4.735, 1.513, 17.59], [7.103, 9.797, 18.848], [8.882, 7.315, 20.865], [3.938, 9.605, 18.724], [1.342, 3.836, 16.599], [6.695, 2.772, 16.898], [8.167, 4.059, 12.467], [0.914, 7.162, 11.317], [5.923, 7.294, 12.359], [1.238, 4.8, 14.811], [6.659, 3.697, 14.597], [1.851, 0.279, 18.252], [6.297, 8.198, 14.332], [3.195, 2.792, 16.899]]}, "run_times": ["melt and quench of 2 cells with the learned potential PET-MAD, 64 runs (165 atoms): 2,866 to 7,043 s each on 4 vCPUs (AMD EPYC, Intel Xeon).", "r²SCAN relaxation, 124 runs (165 atoms): 115 to 1,288 s each on 16 vCPUs (AMD EPYC, Intel Xeon).", "HSE06 single point, 4 runs (165 atoms): 513 to 999 s each on 16 vCPUs (AMD EPYC, Intel Xeon)."]}